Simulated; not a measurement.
{"formula": "Sr2Cu2GaAlO7", "space_group": "Ima2", "property": "magnetic ordering temperature, exchange couplings and magnons", "method": {"name": "r²SCAN linear response, with a classical Monte Carlo", "program": "The DFT code and UppASD 6.0.2", "known_error": "On insulators it came within a fifth of the measured ordering temperature for 10 of 16 in our first test, but within a quarter for only 3 of 11 in a second, where it gave 0.5 to 5 times the measured one."}, "notes": ["These values belong to the calculated collinear order, which may well not be the real one, and another order would have others.", "The spins are turned slightly, with all the electrons free to relax, and the energy is mapped on E = −Σ J e·e over pairs of unit vectors, so a positive J favours parallel spins.", "The response is on a k-mesh of 64 points, with 272 empty bands and a smearing of 0.05 eV.", "The response leaves out the U with which the crystal was relaxed.", "The Curie–Weiss temperature is much rougher than an ordering temperature, and can have the wrong sign where couplings compete.", "A coupling's neighbours are the number of such pairs that an atom of its first site has, on average.", "With the same couplings, quantum spins S would have mean-field and Curie–Weiss temperatures (S + 1)/S times as large as these classical ones.", "On Cu, r²SCAN's magnons are probably too high, as Sr₂CuO₂Cl₂'s are by over half.", "The remaining notes are on the crystal's structure and ground state.", "In our tests on ten oxides and oxychlorides of divalent Cu, the gap in r²SCAN with a U missed measured ones by 0.4 eV on average, and was from 1.0 too narrow to 0.4 too wide.", "r²SCAN+U can choose the wrong magnetic order, or give one to a crystal that really has none."], "caution": "Some of these results are doubtful; see the notes after them.", "structure": {"cell": {"a": 22.707, "b": 5.362, "c": 5.274}, "sites": [["Sr", "8c", 0.1492, 0.0143, 0], ["Cu", "8c", 0.0601, 0.5011, 0.009], ["Ga", "4b", 0.25, 0.5695, 0.9595], ["Al", "4a", 0, 0, 0.0087], ["O", "4b", 0.25, 0.6096, 0.604], ["O", "8c", 0.054, 0.1785, 0.1875], ["O", "8c", 0.0547, 0.677, 0.3327], ["O", "8c", 0.1738, 0.0329, 0.5209]], "relaxed_in": "r²SCAN+U (U = 3 eV on Cu)", "starting_structure": "a calculated one from the Alexandria database"}, "values": {"neel_temperature_K": 264, "mean_field_temperature_K": 430, "curie_weiss_temperature_K": -245, "model_keeps_the_order": true, "magnon_bandwidth_meV": 354, "fastest_magnon_speed_km_per_s": 130, "mean_spins_with_what_they_induce_μB": {"Cu": 0.72}, "chief_couplings": [{"pair": "Cu–Cu", "distance_Å": 2.73, "neighbours": 1, "spins": "opposed", "J_meV": -1.6}, {"pair": "Cu–Cu", "distance_Å": 3.75, "neighbours": 2, "spins": "opposed", "J_meV": -19.4}, {"pair": "Cu–Cu", "distance_Å": 3.77, "neighbours": 2, "spins": "opposed", "J_meV": -20.7}, {"pair": "Cu–Cu", "distance_Å": 4.65, "neighbours": 4, "spins": "parallel", "J_meV": 0.4}, {"pair": "Cu–Cu", "distance_Å": 5.27, "neighbours": 2, "spins": "parallel", "J_meV": 4.8}, {"pair": "Cu–Cu", "distance_Å": 5.36, "neighbours": 2, "spins": "parallel", "J_meV": 4.8}]}, "ground_state": {"method": "r²SCAN+U", "program": "dft", "energy_above_hull_meV_per_atom": 74, "magnetic_order": "antiferromagnetic"}, "notes_on_the_results": {"notes": ["In this calculation it is an insulator.", "All of one atom's couplings add up to: Cu +111 meV. In such a sum each counts as positive where it favours this order. The model fades them out between 7 and 14 Å, and each sum is of the faded ones, though the chief couplings are given whole. In the model, parallel spins lie 87 meV per spin above this order, with the structure held.", "This order isn't quite stable in the model, but cooling it in UppASD finds nothing that is lower by a thousandth of its energy.", "In one direction its order has next to no stiffness, since its layers or chains are hardly coupled or since couplings cancel, and a lone layer or chain of such spins never quite orders. So the Monte Carlo's figure is only an estimate: the temperature at which the order spreads across the finite sample that was simulated, or across one of its layers. Whether and where the real crystal orders would depend on its anisotropy and on quantum fluctuations, which are left out.", "The magnons are from linear spin-wave theory without anisotropy. The long waves' speed in the slowest direction couldn't be settled."]}, "run_times": {"this_property": ["r²SCAN single point (26 atoms, 48 k-points, spin-polarised, light settings): 31 s on 16 vCPUs (AMD EPYC).", "r²SCAN single point with exchange couplings (26 atoms, 64 k-points, spin-polarised): 8.3 min on 16 vCPUs (AMD EPYC).", "UppASD, classical Heisenberg Monte Carlo temperature scan with the model's ground state and spin waves (4 spins and 280 couplings per cell, supercells of some thousands of spins): 74 s on 16 vCPUs (AMD EPYC).", "Together these used 2.7 vCPU-hours."]}}